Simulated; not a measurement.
{"what": "The least recoil energy that knocks Mg off a surface, as in sputtering and in the ion step of plasma atomic layer etching", "surface": "bare MgO(100), then modified (O replaced by 2 F: 16 in the cell, or 11.4 per nm²)", "kick": "It's given to the Mg atom, along the outward normal.", "series": "Other records change the material, its ending, the modifier, its coverage, the kicked atoms or the angle.", "method": "Born–Oppenheimer molecular dynamics in plane-wave PAW DFT, with r²SCAN in VASP, a cutoff of 400 eV and no dipole correction. It has Γ alone, Gaussian smearing of 0.08 eV, whose free energy it follows, and the PAW files F, Mg and O.", "search": "The kicked atoms are given one common velocity, and the rest start still, at 0 K. Velocity Verlet moves them on VASP's forces, with no thermostat and a time step that keeps each move under about 0.1 Å. As bonds stretch, the electrons are solved again from spin-polarised starts, and a lower state is taken. A trial near the threshold then goes back to about where that state became the lower. The energy that it still gains is added to the outward motion of the kicked atoms and their ligands. A trial ends once the leading atom has turned back, or has come clear, with whatever it carries, by 2.5 Å more than the covalent radii's sum and at least 4 Å, or by 0.8 Å less once it's over the whole slab and pulled by under 0.2 eV/Å. One that does neither in 1.6 ps or 700 steps, or that nears the slab's next image, counts as not leaving. One that is clear counts as leaving if it has energy to spare. That is its kinetic energy along the normal, less the binding that remains and the numerical drift of the total energy, of which a hot molecule, or one with atoms that weren't kicked, is charged only its rise's share. The binding comes from the slab and the fragment calculated apart, each neutral and as it stands. Kicks are tried until one that takes it off and one that doesn't lie within 6%. That assumes that a stronger kick never does less, which can fail where the atom runs into others or can take them with it. Where that seemed likely, a weaker kick was tried too.", "limits": "This is one site and one direction, and counts only the first flight. What leaves is taken to be neutral, and the electrons stay in their lowest state that was found. Their total spin is free to change, which a real flight may be too quick for, and would then cost more. There are no vibrations, which would spread the threshold, and no spin–orbit coupling, which would lower it for a heavy open-shell atom. It isn't the ion energy at which sputtering begins, since an ion passes on only part of its energy, and that has to be turned outwards.", "check_against_measurements": "Three thresholds in r²SCAN were checked against electron-beam damage. A threshold's largest part is the energy to free an atom, which was checked by 24 elements' cohesive energies, without zero-point or spin–orbit terms. In r²SCAN those are a mean of 0.36 eV (6%) off, and the differences between elements 0.51 eV (25%), of which 94% have the right sign. The three thresholds meet the marks that were set beforehand, and those differences miss theirs, of 20%. Neither check has a surface of this sort, so it's unchecked.", "slab": "Mg₄₈F₃₂O₃₂, over 141 Å². The slab was cut from the bulk crystal, with 3 planes, of which the lowest is held. Its back is bare and relaxed. The modified layer is the lowest, in r²SCAN+rVV10 in our DFT code, of those that learned potentials proposed after 35,708 trial structures. A plasma leaves a layer that is less ordered, and often thicker. Its lattice is r²SCAN+rVV10's, from our DFT code. Its free atoms were relaxed in r²SCAN in VASP, to a largest force of 0.04 eV/Å.", "threshold_in_r²SCAN": {"eV": 15.5, "between_eV": [15.07, 15.9], "found": "where the spare energy vanishes, by interpolation", "the_Mg_leaves_just_above_it_as": "Mg", "ratio_to_the_frozen_removal_energy": 1.11}, "the_kicked_atoms": {"about": "In r²SCAN, before the kick. Bonds are judged by distance, up to 1.25 times the covalent radii's sum, but none is counted between a compound's cations, and only one for an H on a non-metal. Bader's charges scatter by about 0.1 e between like atoms.", "kicked_mass_Da": 24.3, "depth_of_the_Mg_under_the_highest_atom_Å": 0.45, "bonds_to_the_rest_Å": {"Mg–F": [1.86, 1.96, 1.96, 1.96, 1.97]}, "Bader_charges_e": {"the_kicked_Mg": 1.71, "mean_of_the_atoms_that_hold_it": {"F": -0.87}}, "the_slab's_gap_on_these_k_points_eV": 4.35}, "frozen_removal_energy": {"about": "The energy to take the kicked atoms far away with every atom frozen, theirs and the slab's, as single points on the r²SCAN structure. The slab and the free atoms are each neutral, and each the lowest that a few starting spins led to. The other methods start from r²SCAN's electronic states, and only rVV10 has long-range dispersion. Nothing relaxes, so it's more than a desorption energy.", "eV": {"r²SCAN": 13.93, "r²SCAN+rVV10": 14.05, "PBEsol": 12.95, "RPBE": 11.81, "HSE06": 14.74}, "the_methods": "agree that it costs energy", "spread_eV": 2.94, "spread_%_of_r²SCAN's": 21.1, "moments_in_r²SCAN_μB": {"free Mg": 0, "the slab that is left": 1.98}}, "trials_in_r²SCAN": [{"kick_eV": 15.07, "outcome": "Mg comes clear, but would fall back", "after_fs": 143, "steps_calculated": 79, "highest_rise_Å": 5.89, "kinetic_energy_along_the_normal_eV": 0.23, "binding_that_remains_eV": 0.76, "spare_eV": -0.45, "gained_by_changes_of_spin_state_eV": 0.02, "drift_of_the_total_energy_%_of_the_kick": -0.5}, {"kick_eV": 15.9, "outcome": "Mg leaves", "after_fs": 101, "steps_calculated": 70, "highest_rise_Å": 5.76, "kinetic_energy_along_the_normal_eV": 1.3, "binding_that_remains_eV": 0.9, "spare_eV": 0.41, "gained_by_changes_of_spin_state_eV": 0.02, "drift_of_the_total_energy_%_of_the_kick": -0.1}, {"kick_eV": 19.8, "outcome": "Mg leaves", "after_fs": 58, "steps_calculated": 58, "highest_rise_Å": 5.19, "kinetic_energy_along_the_normal_eV": 5.78, "binding_that_remains_eV": 0.89, "spare_eV": 4.84, "gained_by_changes_of_spin_state_eV": 0.03, "drift_of_the_total_energy_%_of_the_kick": 0.2}], "the_slowest_flight_that_left": {"about": "In r²SCAN, after the kick of 15.9 eV. The rise, the kinetic energy and the pull are along the normal, for the centre of mass of the kicked atoms with any ligands that hung on them, less any that have broken away. Their moment is that within the PAW spheres, which hold only part of it.", "columns": ["fs", "rise_Å", "kinetic_energy_eV", "the_cell's_potential_energy_eV", "pull_back_eV_per_Å", "moment_μB"], "rows": [[4.84, 0.54, 15.21, 0.69, 2.12, 0.0], [9.85, 1.08, 13.56, 2.25, 4.14, 0.0], [14.33, 1.52, 11.35, 4.27, 5.63, 0.0], [20.39, 2.06, 8.28, 6.89, 5.25, 0.0], [27.55, 2.59, 5.84, 8.9, 3.89, 0.13], [34.56, 3.03, 4.38, 9.97, 2.66, 0.19], [44.31, 3.56, 3.24, 10.52, 1.8, 0.22], [53.59, 4.01, 2.55, 10.93, 1.33, 0.23], [66.15, 4.54, 2.01, 11.76, 0.75, 0.17], [80.01, 5.06, 1.67, 12.41, 0.61, 0.17], [92.56, 5.5, 1.42, 12.65, 0.51, 0.16]], "hardest_pull_eV_per_Å": 6.01, "at_a_rise_of_Å": 1.88, "as_Mg_comes_clear": {"angle_from_the_normal_deg": 13, "kinetic_energy_of_its_sideways_motion_eV": 0.07, "kinetic_energy_of_the_slab_eV": 1.81, "largest_move_of_an_atom_of_the_slab_Å": 1.24}}, "least_energy_of_a_particle_that_could_give_the_kick": {"about": "By the kinematics of one elastic head-on collision, from the r²SCAN threshold. They hold only for one direct hit from behind the atom, as by an electron that has crossed a thin foil, and aren't thresholds for a plasma's ions.", "an_ion_eV": {"He": 31.9, "Ne": 15.6, "Ar": 16.5, "Kr": 22.2, "Xe": 29.4}, "an_electron_keV": 150.0}, "tests_of_the_method": {"The frozen removal energy in r²SCAN on a shifted 2×2 mesh": {"eV": 13.93, "difference_eV": 0.01, "difference_%": 0.0}, "The frozen removal energy in r²SCAN with harder or semicore PAW files at 600 eV": {"eV": 13.79, "difference_eV": -0.14, "difference_%": -1.0}}, "structure": {"about": "In Å, with atoms counted from 0.", "cell": [[11.866, 0.0, 0.0], [0.0, 11.866, 0.0], [0.0, 0.0, 20.5]], "symbols": ["Mg", "Mg", "Mg", "Mg", "Mg", "Mg", "Mg", "Mg", "Mg", "Mg", "Mg", "Mg", "Mg", "Mg", "Mg", "Mg", "O", "O", "O", "O", "O", "O", "O", "O", "O", "O", "O", "O", "O", "O", "O", "O", "Mg", "Mg", "Mg", "Mg", "O", "O", "O", "Mg", "Mg", "Mg", "Mg", "O", "F", "F", "F", "F", "F", "F", "Mg", "Mg", "Mg", "Mg", "O", "O", "O", "Mg", "Mg", "Mg", "Mg", "O", "F", "F", "F", "F", "F", "F", "F", "F", "Mg", "Mg", "Mg", "Mg", "O", "O", "O", "Mg", "Mg", "Mg", "Mg", "O", "F", "F", "F", "F", "F", "F", "F", "F", "Mg", "Mg", "Mg", "Mg", "O", "O", "O", "Mg", "Mg", "Mg", "Mg", "O", "F", "F", "F", "F", "F", "F", "F", "F", "F", "F"], "positions": [[11.847, 11.859, 2.04], [11.847, 2.96, 2.04], [11.847, 5.926, 2.04], [11.847, 8.892, 2.04], [2.948, 11.859, 2.04], [2.948, 2.96, 2.04], [2.948, 5.926, 2.04], [2.948, 8.892, 2.04], [5.915, 11.859, 2.04], [5.915, 2.96, 2.04], [5.915, 5.926, 2.04], [5.915, 8.892, 2.04], [8.881, 11.859, 2.04], [8.881, 2.96, 2.04], [8.881, 5.926, 2.04], [8.881, 8.892, 2.04], [1.464, 1.476, 2.0], [1.464, 4.442, 2.0], [1.464, 7.408, 2.0], [1.464, 10.375, 2.0], [4.431, 1.476, 2.0], [4.431, 4.442, 2.0], [4.431, 7.408, 2.0], [4.431, 10.375, 2.0], [7.397, 1.476, 2.0], [7.397, 4.442, 2.0], [7.397, 7.408, 2.0], [7.397, 10.375, 2.0], [10.364, 1.476, 2.0], [10.364, 4.442, 2.0], [10.364, 7.408, 2.0], [10.364, 10.375, 2.0], [1.432, 1.381, 4.176], [1.415, 4.53, 4.121], [4.471, 1.39, 4.113], [4.471, 4.576, 4.343], [11.858, 11.868, 4.063], [11.841, 2.961, 4.184], [2.941, 11.856, 4.069], [13.801, 13.264, 8.038], [11.764, 3.01, 6.32], [5.268, 12.066, 7.26], [2.864, 4.525, 7.373], [4.57, 4.502, 6.4], [13.401, 10.066, 6.056], [13.319, 13.376, 6.143], [4.525, 13.412, 6.064], [5.992, 13.871, 8.083], [12.93, 5.582, 8.085], [2.694, 3.033, 8.485], [1.432, 7.314, 4.176], [1.415, 10.463, 4.121], [4.471, 7.323, 4.114], [4.471, 10.508, 4.342], [11.858, 17.801, 4.063], [11.842, 8.894, 4.185], [2.941, 17.789, 4.069], [13.801, 19.197, 8.039], [11.764, 8.943, 6.321], [5.268, 17.999, 7.262], [2.865, 10.457, 7.373], [4.57, 10.433, 6.399], [2.954, 8.87, 4.055], [13.4, 16.0, 6.056], [13.319, 19.308, 6.143], [4.525, 19.345, 6.065], [5.993, 19.802, 8.084], [12.929, 11.515, 8.085], [2.694, 8.965, 8.486], [3.521, 12.123, 8.23], [7.365, 1.381, 4.176], [7.348, 4.53, 4.121], [10.404, 1.39, 4.113], [10.403, 4.576, 4.342], [17.791, 11.868, 4.063], [17.774, 2.961, 4.185], [8.874, 11.856, 4.069], [19.733, 13.264, 8.039], [17.696, 3.011, 6.321], [11.201, 12.066, 7.261], [8.797, 4.525, 7.372], [10.503, 4.501, 6.399], [8.886, 2.937, 4.055], [19.332, 10.069, 6.055], [19.253, 13.375, 6.143], [10.458, 13.412, 6.065], [11.925, 13.87, 8.084], [18.864, 5.582, 8.082], [8.626, 3.033, 8.486], [9.454, 6.19, 8.231], [7.365, 7.314, 4.175], [7.348, 10.463, 4.121], [10.404, 7.323, 4.114], [10.404, 10.508, 4.342], [17.791, 17.801, 4.063], [17.774, 8.894, 4.184], [8.873, 17.789, 4.069], [19.735, 19.197, 8.037], [17.697, 8.943, 6.32], [11.202, 17.998, 7.26], [8.797, 10.458, 7.372], [10.503, 10.434, 6.4], [8.886, 8.87, 4.055], [19.333, 15.999, 6.055], [19.253, 19.312, 6.142], [10.458, 19.345, 6.065], [11.925, 19.802, 8.084], [18.861, 11.515, 8.086], [8.626, 8.966, 8.485], [9.453, 12.123, 8.231], [2.954, 2.937, 4.055], [3.521, 18.056, 8.232]], "held_atoms": [0, 1, 2, 3, 4, 5, 6, 7, 8, 9, 10, 11, 12, 13, 14, 15, 16, 17, 18, 19, 20, 21, 22, 23, 24, 25, 26, 27, 28, 29, 30, 31], "kicked_atoms": [39], "direction_of_the_kick": [0, 0, 1], "moves_of_over_0.2_Å_by_the_end_of_the_trial_at_15.9_eV": {"Mg 39": [0.05, 0.36, 5.76], "Mg 40": [-0.04, 0.05, 0.42], "Mg 41": [0.0, 0.09, 0.34], "Mg 42": [0.06, -0.39, 0.5], "O 43": [-0.07, -0.22, 0.19], "F 44": [0.02, 0.23, 0.13], "F 45": [-0.35, -0.38, 0.24], "F 49": [-0.06, 0.43, 1.16], "Mg 60": [-0.29, 0.3, 0.52], "F 63": [0.08, -0.28, 0.33], "F 67": [-0.39, -0.44, 0.51], "F 68": [0.04, -0.06, -0.21], "F 69": [0.43, -0.58, 0.76], "Mg 79": [0.22, 0.15, 0.19], "F 86": [-0.5, 0.18, 0.35]}}, "run_times": ["r²SCAN relaxation in VASP (112 atoms): 212 s on 32 vCPUs (AMD EPYC).", "single point in VASP (r²SCAN), 9 runs (111 to 112 atoms): 54 to 2,406 s each on 32 vCPUs (AMD EPYC).", "single points of a free atom or molecule in VASP, in several spin states (r²SCAN), 2 runs (1 atoms): 22 to 30 s each on 16 vCPUs (AMD EPYC).", "a leg of a r²SCAN trajectory in VASP, 9 runs (112 atoms): 787 to 5,508 s each on 32 vCPUs (AMD EPYC).", "single points in VASP (r²SCAN, r²SCAN+rVV10, PBEsol, RPBE), 2 runs (111 to 112 atoms): 139 to 896 s each on 32 vCPUs (AMD EPYC).", "single points of a free atom or molecule in VASP, in several spin states (r²SCAN, r²SCAN+rVV10, PBEsol, RPBE) (1 atoms): 121 s on 16 vCPUs (Intel Xeon).", "r²SCAN single point in VASP, with Bader's charges by critic2 (112 atoms): 94 s on 32 vCPUs (AMD EPYC).", "single points in VASP (r²SCAN, HSE06), 2 runs (111 to 112 atoms): 348 to 1,245 s each on 32 vCPUs (AMD EPYC).", "single points of a free atom or molecule in VASP, in several spin states (r²SCAN, HSE06) (1 atoms): 31 s on 16 vCPUs (AMD EPYC)."]}